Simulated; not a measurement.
{"formula": "LiCaPaF8", "space_group": "I-4", "property": "refractive index and optical absorption", "method": {"name": "r²SCAN with spin–orbit coupling, by independent particles, with the shift that would give HSE06's gap without the coupling, and without excitons, local fields or phonons", "program": "dft", "known_error": "In our tests it missed 15 measured gaps of compounds of Tl, Pb or Bi by 0.4 eV on average, mostly too low, and eight refractive indices were 4% too high."}, "notes": ["Each transition is smeared by 0.1 eV, which limits how well an onset is placed.", "r²SCAN misplaces the f levels of Pa, so the transitions from or to them are unreliable.", "The remaining notes are on the crystal's structure and ground state.", "Few compounds of Pa have been made, so a missing competing phase is likelier than usual.", "Where empty 5f levels set the gap, that in r²SCAN can be far narrower than a hybrid functional's, and we haven't tested it against measurement.", "With spin–orbit coupling a gap in r²SCAN is usually too narrow, so it needn't be nearer the real one than the gap without."], "structure": {"cell": {"a": 5.262, "c": 10.873}, "sites": [["Li", "2a", 0, 0, 0], ["Ca", "2c", 0, 0.5, 0.25], ["Pa", "2b", 0, 0, 0.5], ["F", "8g", 0.1679, 0.2047, 0.654], ["F", "8g", 0.1733, 0.724, 0.0763]], "relaxed_in": "r²SCAN", "starting_structure": "a calculated one, made by putting other elements into a structure from the Materials Project or the Crystallography Open Database and relaxing it with the learned potential PET-OMat"}, "values": {"refractive_index_at_long_wavelengths": 1.53, "electronic_permittivity": 2.35, "refractive_index_at_589_nm": 1.54, "refractive_index_at_589_nm_by_polarisation": {"across c": 1.53, "along c": 1.57}, "birefringence_at_long_wavelengths": 0.033, "birefringence_at_589_nm": 0.035, "abbe_number": 58, "onset_of_direct_absorption_at_1_per_μm_eV": 6.12, "onset_above_band_gap_eV": 0.01, "onset_of_direct_absorption_at_10_per_μm_eV": 6.67, "direct_absorption_at_589_nm_per_μm": 0, "efficiency_of_an_ideal_solar_cell_0.5_μm_thick_by_direct_absorption_percent": 0.0}, "ground_state": {"method": "r²SCAN", "program": "dft", "energy_above_hull_meV_per_atom": 0, "magnetic_order": "none"}, "notes_on_the_results": {"notes": ["Every transition is moved up by 1.68 eV, which without the coupling would make the least direct gap 6.50 eV, as in HSE06. The coupling narrows r²SCAN's least direct gap by 0.38 eV, to 4.45 eV, which the shift makes 6.12 eV. It narrows r²SCAN's band gap by 0.39 eV, and the same change turns the 6.50 eV in HSE06 into 6.11 eV.", "The polarisations' onsets lie close together: their spread, from where one reaches 1 per μm to where all do, is 0.04 eV.", "Up to 13 eV, the mean ε₂, smoothed by 0.1 eV, has peaks of 1.7 at 7.8 eV and 0.61 at 10.5 eV.", "Without the coupling, by the same functional and shift, absorption would reach 1 per μm at 6.50 eV, which is at its band gap of 6.50 eV; the index at 589 nm would be 1.55; the Abbe number would be 56.5; a film's efficiency would be 0.0%."]}, "run_times": {"this_property": ["r²SCAN single point (11 atoms, 75 k-points): 10 s on 4 vCPUs (Intel Xeon).", "HSE06 single point with band energies (11 atoms, 32 k-points, bands at 4 k-points): 36 s on 16 vCPUs (Intel Xeon).", "r²SCAN+SOC single point with band energies (11 atoms, 75 k-points, with a search for the band edges over many further k-points): 10 s on 16 vCPUs (AMD EPYC).", "r²SCAN+SOC single point with independent-particle optics (11 atoms, 128 k-points, 8,192-point k-mesh for the optics, 102 empty bands): 29 min on 32 vCPUs (Intel Xeon).", "r²SCAN single point with independent-particle optics (11 atoms, 128 k-points, 8,192-point k-mesh for the optics, 92 bands): 3.2 min on 16 vCPUs (Intel Xeon).", "r²SCAN single point with independent-particle optics (11 atoms, 128 k-points, 92 bands, k·p interpolation between the k-points): 58 s on 4 vCPUs (Intel Xeon).", "Together these used 16 vCPU-hours."]}}